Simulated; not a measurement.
{"formula": "MgGeTeO6", "space_group": "P-31c", "property": "point defect", "of": {"defect": "interstitial H"}, "method": {"name": "HSE06 supercell at one k-point, with the atoms held where r²SCAN left them after a search in PBEsol, and corrected for its size", "program": "VASP 6.6.1, with our DFT code for the band gap and the permittivities, and pydefect 0.10.1 for the correction"}, "notes": ["Charges from +1 to −1 were calculated, in a supercell of 72 atoms whose images lie 9.9 Å apart. There, at one mean-value k-point, away from Γ, VASP relaxed ten defect structures with PBEsol, and then, with r²SCAN, the best at each charge that the defect held. A relaxation stops, often at its first step in the second functional, once it is predicted to gain under 4 meV more in the first or 8 meV in the second, and that gain is counted. One that runs out of steps may have up to 50 meV left. The size correction (after Kumagai and Oba) uses a static permittivity of 7.8 to 10.6 by axis.", "VASP then ran HSE06 on three of the defect's structures and on the perfect cell, with the atoms held. Those are the states that were stable in r²SCAN or might become so, and the hybrid hasn't tested any other charge. The valence-band top is the perfect cell's highest level, moved by r²SCAN's step from its k-point to the true top, and the gap of 4.7 eV is HSE06's by our DFT code. These values leave out spin–orbit coupling, which hardly changes the ground state's gap.", "Only its likeliest places were calculated, so a lower one may have been missed. Only the nearest neighbours are listed, so longer bonds may be left out.", "The remaining notes are on the crystal's structure and ground state.", "The gap in r²SCAN is typically 20 to 30% too narrow, by our tests."], "caution": "Some of these results are doubtful; see the notes after them.", "structure": {"cell": {"a": 4.969, "c": 9.096}, "sites": [["Mg", "2b", 0, 0, 0], ["Ge", "2c", "1/3", "2/3", 0.25], ["Te", "2d", "2/3", "1/3", 0.25], ["O", "12i", 0.0045, 0.359, 0.1354]], "relaxed_in": "r²SCAN", "starting_structure": "a calculated one from the Alexandria database"}, "values": {"host_band_gap_eV": 4.73, "stable_charges": null, "transition_levels": [{"charges": "+1/-1", "above_valence_band_eV": null, "below_conduction_band_eV": null}]}, "ground_state": {"method": "r²SCAN", "program": "our DFT code", "energy_above_hull_meV_per_atom": 0, "magnetic_order": "none"}, "notes_on_the_results": {"notes": ["As the Fermi level rises through the gap, the defect's charge seems to go from +1 to −1. (+1/−1) isn't settled: at a charge of 0, the study in r²SCAN, with self-interaction taken out, traps its electron, and the hybrid binds it less than that study does, and by under 0.6 eV if at all, on a structure from that study. Whatever that state's energy, the charges +1 and −1 cross 4.17 eV above the valence-band top and 0.56 eV below the conduction-band bottom, so the donor level is at least that deep. The charge of −1 may not be stable at all, since the state at a charge of 0 may lie lower.", "Counting from the valence-band top, the study from r²SCAN's energies, in the same gap, has (+1/0) at 3.55 eV. That study's energy at a charge of 0 isn't plain r²SCAN's, whose self-interaction tends to spread a carrier. The trapped electron's energy is taken from its orbital, as calculated in the same structure without that carrier. Not all of that study's levels are settled.", "At a charge of +1, it has 1 O at 1.10 Å. At a charge of −1, it has 1 O at 1.00 Å.", "With self-interaction taken out, the study in r²SCAN traps an electron 1.18 eV from the conduction-band bottom, at a charge of 0. Methods can differ by half an eV or more on such a carrier, even on one structure.", "These further numbers aren't settled. A state at a charge of 0 isn't counted, since a carrier is bound less than in r²SCAN with its self-interaction taken out. If it is counted, then by HSE06's own states, at +1, 0 and −1, the metastable (+1/0) lies 0.54 eV below the conduction-band bottom.", "No starting structure put a second electron into the first one's distortion, so a state with two may lie lower than any here, which would deepen its level or add one.", "HSE06 often makes so wide a gap too narrow, by a few tenths of an eV or, in the widest, by over 2 eV, so levels may lie further from one edge or both than is given, and one just inside the true gap may be missed."], "on_the_method": {"known_error": "This sort of defect wasn't checked systematically, but donors' levels deeper than 0.1 eV were 0.3 eV from measured ones on average, and anion vacancies' 0.5 eV."}}, "run_times": {"this_property": ["Our DFT code, r²SCAN single point (18 atoms, 75 k-points): 8 s on 4 vCPUs (Intel Xeon Platinum 8488C).", "Our DFT code, HSE06 single point with band energies (18 atoms, 32 k-points, bands at 3 k-points): 45 s on 16 vCPUs (Intel Xeon Platinum 8488C).", "Our DFT code, r²SCAN single point with band energies (18 atoms, 144 k-points, bands at 4 k-points): 15 s on 4 vCPUs (Intel Xeon 6975P-C).", "Our DFT code, r²SCAN DFPT Γ-point phonons, permittivity and Born charges with their ground state (18 atoms, 75 k-points, further k-points of its own for the field's response): 29 s on 16 vCPUs (AMD EPYC).", "pydefect, finite-size charge corrections, 17 runs: 2 to 3 s each on 4 vCPUs, summing to 39 s.", "Its runs, timed or not, include those on the perfect crystal, and the semilocal search for the defect's structures."]}}